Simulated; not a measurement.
{"formula": "Ag3ThI2Br6", "space_group": "C2/m", "property": "optical response and colour of a metal", "method": {"name": "r²SCAN+rVV10", "program": "dft", "known_error": "In our tests on 21 metals, its reflectance near 633 nm missed the measured one by 4 percentage points in the median, but by 19 to 28 in copper, TiN and AuAl₂, and in an earlier test by 38 in VN."}, "notes": ["The spectrum is that of independent particles, without local fields or spin–orbit coupling. The free electrons' damping isn't calculated, but taken as 0.1 eV. The transitions between bands are smeared by 0.1 eV, and their lifetimes, which would smooth peaks and dips, are left out.", "A reflectance is a flat surface's at normal incidence, and the colour is that of its mirror reflection in daylight. They and ε are means over polarisations. The film is free-standing and has that mean ε, and the sunlight is AM1.5G. The sphere is far smaller than the wavelength, and a value for a range is a mean over photon energy.", "r²SCAN+rVV10 puts the filled d bands of Ag too high, so any transitions from them begin too low, in a true metal by some tenths of an eV.", "The lowest plasmon is taken as the first energy at which ε₁ rises through zero with an ε₂ under 2, or under 5 if that zero is sharp. The strongest peak of energy loss can lie far higher. Over 8 eV ε₁ often grazes zero, so the plasmon can be many eV wide, and another zero could have counted. Its energy hasn't been tested against measurement."], "caution": "The crystal's structure or ground state is in some doubt; see the notes after the results.", "values": {"unscreened_plasma_energy_of_free_electrons_eV": 1.26, "least_unscreened_plasma_energy_over_polarisations_eV": 1.12, "polarisation_of_plasmon_and_onset": "in the direction in which the crystal conducts best", "lowest_plasmon_eV": 13.21, "interband_onset_eV": null, "reflectance_percent": {"450 nm": 14, "550 nm": 12, "633 nm": 11, "650 nm": 11}, "permittivity_at_633_nm": {"ε1": 4.0, "ε2": 0.44}, "interband_ε2": {"0.5 eV": 3.9, "0.75 eV": 2.4, "1 eV": 2.6, "1.25 eV": 1.5, "1.5 eV": 1.3, "2 eV": 0.49, "3 eV": 0.42, "5 eV": 3.4}, "colour_CIELAB": {"L*": 41, "a*": 1, "b*": -6, "C*": 6}, "sunlight_absorbed_by_an_opaque_piece_percent": 86, "daylight_through_a_10_nm_film_percent": 92, "width_of_hyperbolic_range_eV": 0.1, "absorption_of_a_small_sphere_in_water_um2_per_um3": {"400 to 700 nm": 1.7, "700 to 1350 nm": 5.6}, "mean_interband_ε2_from_800_to_2500_nm": 2.3}, "structure": {"cell": {"a": 14.072, "b": 8.157, "c": 6.54, "beta": 93.53}, "sites": [["Ag", "2a", 0, 0, 0], ["Ag", "4f", 0.25, 0.25, 0.5], ["Th", "2d", 0, 0.5, 0.5], ["I", "4i", 0.1712, 0, 0.2439], ["Br", "4i", 0.344, 0, 0.7578], ["Br", "8j", 0.0864, 0.2488, 0.7525]], "relaxed_in": "r²SCAN+rVV10", "starting_structure": "a calculated one from the Alexandria database"}, "ground_state": {"method": "r²SCAN+rVV10", "program": "dft", "energy_above_hull_meV_per_atom": 58, "magnetic_order": "none"}, "notes_on_the_results": {"notes": ["The free electrons' plasma energy is 1.26 eV (1.4 at 16° from a, 1.3 along b and 1.1 at 12° from c). The plasmon is given for light polarised in the direction in which the crystal conducts best. That polarisation's ε₁ first rises through zero at 0.90 eV, but with an ε₂ of 3.1 that is too damped to count as a plasmon. With such a loss a zero counts only if its width is under a fifth of its energy, and this one's width is more than that energy. The lowest zero that is sharp, or has little loss, is the plasmon at 13.21 eV.", "Up to 8 eV, the mean ε₂ of the transitions between bands has local peaks of 0.55 at 2.1 eV and 5.4 at 7.1 eV. For light polarised in the direction in which the crystal conducts best, the ε₂ of the transitions between bands is already over 1 at 0.3 eV, the lowest energy that is looked at, so no onset is given. But it falls under 1 higher up. Counting only energies below 5 eV, it stays there longest from 1.58 eV, and that stretch ends at 3.38 eV. A clear window, in which it stays under 1 just above the plasmon, is looked for only where the plasmon lies under 5 eV.", "At 633 nm, depending on the polarisation, the reflectance runs from 10 to 12%, a contrast of 3 points by the unrounded values.", "Between 0.5 and 5 eV, a small sphere of it in water absorbs with its most prominent peak at 0.78 eV, where its cross-section for each volume is 12 μm² per μm³ and ε is −2.8 + 2.9i for the polarisation that absorbs most. By 5 eV that cross-section has risen further, to 20. The sphere's plasmon needs ε₁ near −3.5 and a small ε₂.", "From 0.67 eV to 0.77 eV the crystal is hyperbolic: ε₁ is negative for one polarisation and positive for another, and in both larger in size than ε₂. The loss matters least at 0.72 eV, where ε is −4.5 + 3.9i perpendicular to the bc plane and 4.7 + 2.4i along c. Its lower end is set by the negative ε₁, and just beyond it ε is −5.7 + 5.8i nearly perpendicular to the bc plane. Its upper end is set by the negative ε₁, and just beyond it ε is −2.8 + 2.9i along a.", "The remaining notes are on the crystal's structure and ground state.", "The ground state's Fermi level lies about 0.2 eV below a gap of about 2.5 eV, with 1 hole between them for every 12 atoms.", "By the formula's charges, there are holes on its Ag or its anions, which r²SCAN+rVV10 may spread too far. So the real crystal may have moments or a gap, as most other salts with such holes do in our calculations."]}, "run_times": {"this_property": ["r²SCAN+rVV10 single point with independent-particle optics (12 atoms, 168 k-points, 84-point k-mesh for the optics, 186 bands, k·p interpolation between the k-points): 86 s on 16 vCPUs (Intel Xeon)."]}}